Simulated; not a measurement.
{"formula": "Ga7Sn", "space_group": "I4/mmm", "property": "relaxed structure and formation energy", "method": {"name": "r²SCAN", "program": "dft", "known_error": "On alloys and other crystals with few anions or none in our tests, it missed measured formation enthalpies by 0.05 eV per atom and volumes by 1.5% on average. Its competing phases and elements may have used any of our builds. Put on one zero, their energies agreed within 0.13 meV per atom in nine of ten, but about one magnetic run in fifty ended in another state."}, "notes": ["The values with spin–orbit coupling rest on a further run, with no atom moved. All the others leave it out.", "The hull is built from a list of measured and predicted phases of these elements, in the same method. Most of those were relaxed by a learned potential and then loosely by DFT, which in a few left the potential's cell as it was.", "The states at the Fermi level are averaged over about 0.1 eV.", "A label such as Ga1 counts that element's sites, in the structure's order.", "The formation energy is relative to α-Ga and grey Sn.", "r²SCAN puts grey tin, the reference for Sn, about 0.1 eV per atom too far below white tin, the metal (against the real difference in Mehl et al., arXiv:2010.07168). So a metal's formation energy can be about 0.1 eV too high for each Sn atom, as our fit to measured intermetallics also finds, with a wide scatter. That changes its energy above the hull only where elemental Sn is a competing phase."], "values": {"formation_energy_eV_per_atom": 0.17, "energy_above_hull_meV_per_atom": 170, "cohesive_energy_eV_per_atom": 2.72, "band_gap_eV": 0.0, "states_at_fermi_level_per_eV_per_atom": 0.37, "unenhanced_sommerfeld_coefficient_mJ_per_K2_per_mol_of_atoms": 0.88, "density_g_per_cm3": 6.53, "volume_Å3_per_atom": 19.3, "magnetic_order": "none", "formation_energy_with_spin_orbit_eV_per_atom": 0.171, "band_gap_with_spin_orbit_eV": 0.0, "states_at_fermi_level_with_spin_orbit_per_eV_per_atom": 0.38, "dimensions_of_bonding": 3, "is_polar": false, "nearest_neighbours_Å": {"Ga–Ga": 2.89, "Ga–Sn": 2.89}, "neighbours": {"Ga1": "4 Sn at 2.89 Å and 8 Ga at 3.20 Å [cuboctahedron]", "Ga2": "12 Ga (4 at 2.89, 4 at 2.95 and 4 at 3.00 Å) [cuboctahedron]", "Ga3": "10 Ga at 2.89 to 3.20 Å and 2 Sn at 3.20 Å [cuboctahedron]", "Sn": "12 Ga (4 at 2.89 and 8 at 3.20 Å) [cuboctahedron]"}, "lowest_mixture_of_other_formulas": [{"formula": "Ga", "share_of_atoms": 0.875}, {"formula": "Sn", "share_of_atoms": 0.125}], "energy_above_that_mixture_meV_per_atom": 170}, "structure": {"cell": {"a": 4.082, "c": 18.536}, "sites": [["Ga", "2a", 0, 0, 0], ["Ga", "4e", 0, 0, 0.2485], ["Ga", "8g", 0, 0.5, 0.1332], ["Sn", "2b", 0, 0, 0.5]], "relaxed_in": "r²SCAN", "before_relaxation": {"source": "a calculated one from the Alexandria database", "space_group": "I4/mmm", "cell": {"a": 4.233, "c": 17.768}, "sites": [["Ga", "2a", 0, 0, 0], ["Ga", "4e", 0, 0, 0.2494], ["Ga", "8g", 0, 0.5, 0.1323], ["Sn", "2b", 0, 0, 0.5]]}}, "notes_on_the_results": {"notes": ["DFT reaches this structure both by itself and after a learned potential has taken the relaxation's first steps. No distortion of lower symmetry was looked for, except any that an order of spins or orbitals brings, so the crystal may be unstable against one.", "Another structure of this formula, one from Alexandria in space group Fm-3m, lies 18 meV per atom above the crystal.", "No moments survive from a start with parallel spins."]}, "run_times": {"relaxation_and_ground_state": ["The learned potential PET-MAD, first guess at the structure, which DFT may not use (8 atoms): 10 s on 4 vCPUs (Intel Xeon).", "r²SCAN single point, 4 runs (8 atoms): from 5 s (64 k-points, spin-polarised) to 9 s (243 k-points, spin-polarised, light settings) on 4 vCPUs (Intel Xeon), summing to 28 s.", "r²SCAN relaxation, 5 runs (8 atoms): from 10 s (243 k-points, 2 steps) to 26 s (243 k-points, 9 steps) on 4 vCPUs (Intel Xeon), summing to 77 s.", "r²SCAN relaxation (8 atoms, 576 k-points, 19 steps): 20 s on 16 vCPUs (AMD EPYC).", "r²SCAN single point with band energies (8 atoms, 400 k-points, bands at 157 k-points): 5 s on 16 vCPUs (AMD EPYC).", "r²SCAN single point with density of states (8 atoms, 147 k-points, 1,176-point k-mesh for the density of states): 13 s on 4 vCPUs (Intel Xeon).", "r²SCAN+SOC single point with density of states (8 atoms, 147 k-points, 1,176-point k-mesh for the density of states): 9 s on 16 vCPUs (AMD EPYC).", "Together these used 18 vCPU-minutes."]}}